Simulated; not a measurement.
{"film": "amorphous InGaZnO₄", "defect": "two H in an oxygen vacancy", "method": "Plane-wave PAW DFT in VASP 6.6.1, with the potentials In_d, Ga_d_GW, Zn, O and H, at 450 eV, in a periodic amorphous cell of about 72 metal atoms, made self-consistent at the one k-point (¼, ¼, ¼). Each run begins with a rough one in PBEsol, which in a charged cell gives a BRMIX warning, as it starts from neutral atoms. Every run is a single point at a structure that r²SCAN relaxed in our DFT code, in a cell that a learned potential had quenched. A defect's structure is a minimum from a search about one site. It needn't be the lowest there, nor its charge the stable one. The cell has one defect for about 100 O, and a uniform background cancels any charge. Its O are matched to the perfect film's by the least movement, which also names any vacant site, and a distance from the defect is from the nearest of that site and its H. r²SCAN and LAK are meta-GGAs, and HSE06 is a screened hybrid. A hyperfine coupling, as ESR or ENDOR sees it, is between the cell's one unpaired electron and a nucleus, with the atoms at rest, scalar relativity and no spin–orbit coupling. It has an isotropic (Fermi contact) part and a dipolar one, and its principal values include both. The core's polarisation is included for O, and left out for the metals. The nuclear g-factors are 5.586 for ¹H, −0.758 for ¹⁷O, 1.231 for ¹¹⁵In, 1.344 for ⁶⁹Ga and 0.350 for ⁶⁷Zn, from PySCF's table. An atom's spin is that within its own sphere, so the atoms' spins add up to less than one, and H's small sphere holds only about 37% of a neutral H atom's. The spread is the share of the atoms over which the spin lies, by the participation ratio of their spins' sizes. The pattern's standard deviation is that in field of all the ESR lines together, resolved splittings included, from the couplings of all the cell's In, Ga and H, taken as those isotopes, over all directions, at a g of 2 and in a much greater field. It isn't one line's width, and where one nucleus gives most of it, ESR may see separate lines. In, Ga and Zn count as bonded to O within 2.65, 2.35 and 2.5 Å, and to H within 2.45, 2.2 and 2.25, and H to O within 1.3.", "film's_making": "The film is modelled by 8 cubic, periodic and stoichiometric cells of 168 atoms, with no surface and no hydrogen of their own. A learned potential cooled each from a melt, at 10 K/ps from 1,900 to 700 K, at no pressure. r²SCAN relaxed the cells to zero pressure, though a cube keeps a shear stress of about 1 GPa, and aged them: it put a vacancy (neutral, and +2) or a proton at each O, or a hydride beside each metal atom, relaxed, undid that and relaxed again, and kept any form that was over 0.04 eV lower with no O–O or metal–metal bond. A wider search can still find lower ones. A sputtered or ALD film isn't made so, and its structure may differ.", "known_errors": "Such a form is almost never the stable one, and many sites have none. Of about 2,100, 99% lay over the mean of the two neighbouring charges in HSE06, and a neutral H atom by 1.7 to 3.2 eV. In eight small radicals in r²SCAN, each element's largest principal values were on average within 3% of those of PySCF with all electrons. In another, whose spin lies in a p orbital of O, r²SCAN's isotropic part there was 50% too large, and HSE06's 4%. At a Zn with spin in its d shell, the core's term that is left out can exceed the isotropic coupling. In six defects' cells in r²SCAN, four k-points moved the largest isotropic coupling by at most 3%, though in three the gap closed, so a larger cell, which wasn't tried, might not hold the electron so. LAK's and HSE06's values are at r²SCAN's structure, and would differ at their own. No second code has repeated a film.", "lab_check": "Against the largest principal values at ten nuclei, of interstitial Zn in ZnSe, H in CaF₂, muonium in MgO and the radicals ZnH, GaO and InO, HSE06's median miss was 5%, with eight within 30%, which passes our bars of 15% and three quarters. r²SCAN's was 5%, and LAK's 6%. But the only Ga and In among them, in GaO and InO, were 46 and 68% too small in HSE06, 30 and 44% in r²SCAN, and 10 and 12% in LAK. We found no measured coupling of a vacancy, or in a film.", "series": "Hyperfine couplings: pairs of H in oxygen vacancies in amorphous InGaZnO₄", "cell": {"name": "cell 5, site 102", "atoms_with_no_defect": "In24 Ga24 Zn24 O96", "side_Å": 12.84, "film's_density_g/cm³": 5.84}, "charge": "+1", "hydrogen_is": "two H on metals", "metals_about_the_vacant_site_in_the_perfect_film": "In2GaZn", "about_this_form": ["This form is a minimum in r²SCAN, but not in HSE06. Relaxing it in HSE06 in our DFT code led to another structure, with a move of 2.0 Å and a formation energy about 2.0 eV lower, whose highest electron lies in the conduction band. All values here, HSE06's included, are at r²SCAN's structure."], "electrons": "one fewer than O²⁻, OH⁻, H⁻ and H₂ need, as with a neutral H atom or a hole on O", "energy_over_the_mean_of_the_two_neighbouring_charges'_forms_in_HSE06_in_dft,_which_is_positive_if_this_form_is_never_the_stable_one_eV": 2.17, "spin's_spread": {"r²SCAN": 0.038, "LAK": 0.039, "HSE06": 0.033}, "atom_with_the_most_spin_in_its_sphere": {"r²SCAN": "H 168", "LAK": "H 168", "HSE06": "H 168"}, "nuclei,_which_are_any_H_and_the_atoms_with_the_most_spin_or_contact_density": [{"nucleus": "¹H of atom 168", "neighbours_(and_how_many_O_each_metal_has)": "Zn at 1.74 Å (4 O), In at 2.12 Å (4 O); nearest O at 2.25 and 2.40 Å; H at 2.13 Å", "spin_in_s,_p_and_d": {"r²SCAN": "0.222 0.001 0.000", "LAK": "0.222 0.000 0.000", "HSE06": "0.249 0.000 0.000"}, "isotropic_coupling_MHz": {"HSE06": 949}, "principal_values_MHz": {"HSE06": [945, 947, 953]}}, {"nucleus": "¹H of atom 167", "neighbours_(and_how_many_O_each_metal_has)": "Zn at 1.75 Å (3 O), In at 1.87 Å (4 O); nearest O at 2.76 and 2.76 Å; H at 2.13 Å", "spin_in_s,_p_and_d": {"r²SCAN": "0.015 0.000 0.000", "LAK": "0.014 0.000 0.000", "HSE06": "0.014 0.000 0.000"}, "isotropic_coupling_MHz": {"HSE06": 53.5}, "principal_values_MHz": {"HSE06": [48.9, 49.7, 62.0]}}, {"nucleus": "¹⁷O of atom 81", "neighbours_(and_how_many_O_each_metal_has)": "Zn at 1.93 Å (4 O), Zn at 1.99 Å (4 O), Zn at 2.17 Å (4 O), In at 2.21 Å (4 O)", "from_the_defect_Å": 2.41, "in_the_perfect_film": "Zn at 1.94 Å (4 O), Zn at 1.94 Å (4 O), In at 2.17 Å (5 O), Zn at 2.20 Å (4 O)", "moved_from_there_Å": 0.14, "spin_in_s,_p_and_d": {"r²SCAN": "0.006 0.126 0.000", "LAK": "0.006 0.133 0.000", "HSE06": "0.007 0.130 0.000"}, "isotropic_coupling_MHz": {"HSE06": -46.3}, "principal_values_MHz": {"HSE06": [-21.2, -21.5, -96.2]}}, {"nucleus": "¹⁷O of atom 100", "neighbours_(and_how_many_O_each_metal_has)": "Ga at 1.90 Å (5 O), Zn at 1.98 Å (5 O), In at 2.10 Å (4 O); H at 2.25 Å", "from_the_defect_Å": 2.25, "in_the_perfect_film": "Ga at 1.93 Å (6 O), Zn at 1.94 Å (5 O), In at 2.07 Å (5 O)", "moved_from_there_Å": 0.14, "spin_in_s,_p_and_d": {"r²SCAN": "0.005 0.096 0.000", "LAK": "0.005 0.100 0.000", "HSE06": "0.006 0.094 0.000"}, "isotropic_coupling_MHz": {"HSE06": -41.0}, "principal_values_MHz": {"HSE06": [-22.1, -23.0, -78.0]}}, {"nucleus": "⁶⁷Zn of atom 68", "neighbours": "O at 1.93, 1.99, 2.05 and 2.08 Å; H at 1.74 Å; nearest metal Zn at 3.09 Å", "from_the_defect_Å": 1.74, "in_the_perfect_film": "O at 1.91, 1.94, 1.98 and 2.11 Å; nearest metal Zn at 3.04 Å", "moved_from_there_Å": 0.12, "spin_in_s,_p_and_d": {"r²SCAN": "-0.011 0.002 0.081", "LAK": "-0.012 0.000 0.086", "HSE06": "-0.010 0.005 0.069"}, "isotropic_coupling_MHz": {"HSE06": -47.8}, "principal_values_MHz": {"HSE06": [-28.3, -52.5, -62.5]}}, {"nucleus": "⁶⁷Zn of atom 55", "neighbours": "O at 1.98, 2.00, 2.03, 2.10 and 2.40 Å; nearest metal Ga at 2.88 Å", "from_the_defect_Å": 4.21, "in_the_perfect_film": "O at 1.94, 2.04, 2.05, 2.12 and 2.29 Å; nearest metal Zn at 2.94 Å", "moved_from_there_Å": 0.07, "spin_in_s,_p_and_d": {"r²SCAN": "0.003 0.005 0.009", "LAK": "0.003 0.005 0.009", "HSE06": "0.003 0.005 0.005"}, "isotropic_coupling_MHz": {"HSE06": 9.8}, "principal_values_MHz": {"HSE06": [8.1, 8.7, 12.7]}}, {"nucleus": "¹¹⁵In of atom 2", "neighbours": "O at 2.05, 2.06, 2.15 and 2.26 Å; H at 1.87 Å; nearest metal Ga at 3.10 Å", "from_the_defect_Å": 1.87, "in_the_perfect_film": "O at 2.05, 2.06, 2.11, 2.16 and 2.25 Å; nearest metal Ga at 3.07 Å", "moved_from_there_Å": 0.09, "spin_in_s,_p_and_d": {"r²SCAN": "0.003 0.005 0.001", "LAK": "0.003 0.006 0.001", "HSE06": "0.003 0.005 0.001"}, "isotropic_coupling_MHz": {"HSE06": 77.4}, "principal_values_MHz": {"HSE06": [71.3, 71.5, 89.6]}}, {"nucleus": "¹¹⁵In of atom 15", "neighbours": "O at 2.02, 2.02, 2.10 and 2.21 Å; H at 2.12 Å; nearest metal Zn at 2.93 Å", "from_the_defect_Å": 2.12, "in_the_perfect_film": "O at 2.03, 2.07, 2.07, 2.17 and 2.54 Å; nearest metal Zn at 2.96 Å", "moved_from_there_Å": 0.2, "spin_in_s,_p_and_d": {"r²SCAN": "-0.005 -0.002 0.006", "LAK": "-0.005 -0.003 0.006", "HSE06": "-0.006 -0.003 0.007"}, "isotropic_coupling_MHz": {"HSE06": -171}, "principal_values_MHz": {"HSE06": [-155, -178, -180]}}], "ESR_pattern's_standard_deviation_mT": {"whole": {"r²SCAN": 22.7, "LAK": 22.0, "HSE06": 25.8}, "without_the_nucleus_that_adds_most": {"r²SCAN": 16.7, "LAK": 15.9, "HSE06": 18.8}}, "run_times": ["r²SCAN single point with spin, and hyperfine couplings, in VASP (169 atoms): 2,072 s on 16 vCPUs (Intel Xeon).", "LAK single point with spin, and hyperfine couplings, in VASP (169 atoms): 2,650 s on 16 vCPUs (AMD EPYC).", "HSE06 single point with spin, and hyperfine couplings, in VASP (169 atoms): 4,118 s on 32 vCPUs (AMD EPYC)."]}